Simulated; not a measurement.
{"formula": "Sr2La2CoW2O12", "space_group": "R-3m", "property": "band gap and magnetic moments under pressure", "method": {"name": "r²SCAN+U (U = 2.3 eV on Co and 3 eV on W), from cells of slightly less and more volume with the shape and atoms relaxed, at 0 K", "program": "dft", "known_error": "In our tests of r²SCAN on nine mostly stiff crystals without moments, the gap's dE/d ln V was on average 1.0 eV from the measured one and its dE/dP 7 meV per GPa, though a soft crystal's error per GPa can be many times that, and those tests say nothing of a magnet's slopes."}, "notes": ["The slopes leave out spin–orbit coupling, which can change them.", "The remaining notes are on the crystal's structure and ground state.", "In our tests on oxides, the gap in r²SCAN with a U missed measured ones by 0.5 eV on average, and was about as often too wide as too narrow.", "r²SCAN+U can choose the wrong magnetic order, or give one to a crystal that really has none."], "caution": "Some of these results are doubtful; see the notes after them.", "structure": {"cell": {"a": 5.587, "c": 26.792}, "sites": [["Sr", "6c", 0, 0, 0.1356], ["La", "6c", 0, 0, 0.2923], ["Co", "3a", 0, 0, 0], ["W", "6c", 0, 0, 0.4222], ["O", "18h", 0.1558, 0.8442, 0.6261], ["O", "18h", 0.165, 0.835, 0.212]], "relaxed_in": "r²SCAN+U (U = 2.3 eV on Co and 3 eV on W)", "starting_structure": "a calculated one from the Open Quantum Materials Database"}, "values": {"gap_slope_with_pressure_meV_per_GPa": -16.7, "gap_slope_with_log_volume_eV": 2.17, "least_direct_gap_slope_with_log_volume_eV": 1.2, "log_moment_slope_with_log_volume": -0.03, "hydrostatic_bulk_modulus_GPa": 130}, "ground_state": {"method": "r²SCAN+U", "program": "dft", "energy_above_hull_meV_per_atom": 37, "band_gap_eV": 2.31, "band_gap_with_spin_orbit_eV": 2.27, "magnetic_order": "ferromagnetic", "kind_of_order_is_decided_in_this_method": false}, "notes_on_the_results": {"notes": ["With 2% less and more volume (steps of 0.02 in ln V), and the shape and atoms relaxed, in the same magnetic order, the pressure changes by +2.73 and −2.47 GPa, which is a bulk modulus of 130 GPa. Each 1% of volume changes a by 0.30% and c by 0.40%.", "The r²SCAN+U gap changes by −43 meV when squeezed and by +44 meV when stretched, so dE/d ln V is 2.17 eV and dE/dP is −16.7 meV per GPa.", "The least direct gap changes by −23 meV when squeezed and by +25 meV when stretched, so its dE/d ln V is 1.20 eV and its dE/dP is −9.2 meV per GPa.", "The integral of the spin density's size, which is 0.16 μB per atom, changes by +0.05% when squeezed and by −0.06% when stretched, so d ln m/d ln V is −0.03. The net moment doesn't change.", "A small strain leads to a lower energy, so the structure may be unstable, and these results are for it with its symmetry kept.", "The remaining notes are on the crystal's structure and ground state.", "The magnetic order is undecided, since the lowest states are too close to rank with confidence."]}, "run_times": {"this_property": ["r²SCAN+U relaxation in a fixed cell, 5 runs (19 atoms, 196 k-points, spin-polarised): from 17 s (3 steps) to 68 s (6 steps) on 16 vCPUs, summing to 2.8 min.", "r²SCAN+U single point with band energies, 3 runs (19 atoms, 196 k-points, bands at 27 k-points, spin-polarised): 13 to 15 s each on 16 vCPUs, summing to 41 s.", "Together these used 56 vCPU-minutes."]}}